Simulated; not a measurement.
{"formula": "Ca2Rh3Ir2B4", "space_group": "Fmmm", "property": "Bader charges", "method": {"name": "r²SCAN, with Bader's analysis of the density", "program": "our DFT code", "known_error": "In our tests on over 100 crystals, our DFT code's and VASP's mean charges of an element differed by 0.01 e in the median, and by about 0.3 e at most, in perchlorates, where our DFT code's match a calculation with all the electrons."}, "notes": ["Sites are numbered by element in the order of the structure's list, and are given only where an element's atoms differ by 0.05 e or more.", "A Bader charge is not an oxidation state: in a salt it's usually smaller, and in an alloy it also counts how the atoms share the space.", "Our own script averages the atoms' charges, and gives any maximum of the density on a bond between two like atoms of a non-metal or metalloid to those atoms.", "Electrons between the atoms, as in an electride, count as an atom's unless the density has a maximum there.", "The values leave out spin–orbit coupling."], "structure": {"cell": {"a": 5.469, "b": 9.799, "c": 11.252}, "sites": [["Ca", "8i", 0, 0, 0.3585], ["Rh", "4a", 0, 0, 0], ["Rh", "8e", 0.25, 0.25, 0], ["Ir", "8f", 0.25, 0.25, 0.25], ["B", "16m", 0, 0.1586, 0.1322]], "relaxed_in": "r²SCAN", "starting_structure": "a calculated one from the Open Quantum Materials Database"}, "values": {"mean_charges_e": {"Ca": 1.43, "Rh": -0.4, "Ir": -0.83, "B": 0.0}, "charges_of_unlike_sites_e": {"Rh1": -0.58, "Rh2": -0.31}, "mean_basin_volumes_Å3": {"Ca": 12.7, "Rh": 17.4, "Ir": 19.5, "B": 8.6}}, "ground_state": {"method": "r²SCAN", "program": "our DFT code", "energy_above_hull_meV_per_atom": 5, "magnetic_order": "none"}, "run_times": {"this_property": ["Our DFT code, r²SCAN single point with Bader charges (11 atoms, 9×9×9 k-mesh): 16 s on 16 vCPUs (AMD EPYC)."]}}